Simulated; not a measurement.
{"formula": "Ca2WO5", "space_group": "C2", "property": "dielectric response", "method": {"name": "r²SCAN perturbation theory, at 0 K", "program": "dft", "known_error": "In our tests against measurements, in r²SCAN, electronic permittivities under 5, in transition metals' compounds, were typically 10% off (4 crystals), and static ones under 20 were 4% off (85, mostly measured at room temperature)."}, "notes": ["The indices and the reflectance, at normal incidence, hold well below the gap and above the vibrations, and the polarisability is by Clausius and Mossotti's relation. A single permittivity is a mean over directions, and the single index and the reflectance follow from the mean electronic permittivity. The principal indices are listed lowest first, and the birefringence is their spread.", "Tensors have x along a and y in the plane of a and b, and a Born tensor is that of the atom at its site's listed position, with a row for each direction of the field. An element's sites are numbered in the structure's order.", "The listed frequencies are harmonic, at Γ and transverse, with each degenerate set given once. Stability away from Γ wasn't calculated.", "The static permittivity is for a cell that keeps its shape, so it leaves out any part from a piezoelectric strain.", "The values leave out spin–orbit coupling.", "The remaining notes are on the crystal's structure and ground state.", "In a wide-gap oxide of Ti, V, Nb, Ta, Mo or W, the gap in r²SCAN is typically 0 to 15% below the measured edge of absorption, by our tests."], "caution": "The crystal's structure or ground state is in some doubt; see the notes after the results.", "values": {"static_permittivity": 9.32, "electronic_permittivity": 3.42, "ionic_permittivity": 5.9, "refractive_index": 1.85, "principal_refractive_indices": [1.811, 1.836, 1.903], "birefringence": 0.092, "reflectance_below_the_gap": 0.089, "electronic_polarisability_Å3_per_formula_unit": 12.8, "static_permittivity_tensor": [[12.2, 0, -1.65], [0, 6.97, 0], [-1.65, 0, 8.82]], "electronic_permittivity_tensor": [[3.53, 0, -0.12], [0, 3.28, 0], [-0.12, 0, 3.46]], "born_charges_e": [{"site": "Ca", "mean": 2.42, "tensor": [[2.52, 0, -0.11], [-0.17, 2.15, -0.12], [-0.08, 0.02, 2.6]]}, {"site": "W", "mean": 5.95, "tensor": [[6.5, 0, -0.42], [0, 5.41, 0], [-0.45, 0, 5.95]]}, {"site": "O1", "mean": -1.93, "tensor": [[-1.06, 0, -0.17], [0, -4.02, 0], [-0.15, 0, -0.7]]}, {"site": "O2", "mean": -2.25, "tensor": [[-2.02, -0.16, 0.86], [-0.12, -1.05, 0.3], [0.84, 0.38, -3.67]]}, {"site": "O3", "mean": -2.19, "tensor": [[-3.21, 0.31, -0.45], [0.23, -1.79, 0.07], [-0.46, 0.09, -1.55]]}], "infrared_active_frequencies_cm-1": [158, 179, 195, 213, 215, 242, 254, 259, 298, 314, 330, 358, 375, 413, 443, 481, 583, 630, 632, 749, 835], "permittivity_that_each_adds": [0.2, 0.22, 0.11, 0.03, 0.48, 0.07, 0.94, 0.01, 0.01, 0.36, 0.44, 0.62, 0.4, 0.64, 0.01, 0.0, 0.54, 0.54, 0.01, 0.24, 0.01], "other_optical_frequencies_cm-1": [], "highest_polar_longitudinal_frequency_cm-1": 863}, "structure": {"cell": {"a": 10.569, "b": 4.235, "c": 6.499, "beta": 124.26}, "sites": [["Ca", "4c", 0.1921, 0, 0.7394], ["W", "2a", 0, 0.0601, 0], ["O", "2a", 0, 0.4825, 0], ["O", "4c", 0.0452, 0.9807, 0.3191], ["O", "4c", 0.2108, -0.0009, 0.1251]], "relaxed_in": "r²SCAN", "starting_structure": "a calculated one from the Alexandria database"}, "ground_state": {"method": "r²SCAN", "program": "dft", "energy_above_hull_meV_per_atom": 71, "magnetic_order": "none"}, "notes_on_the_results": {"notes": ["Of the 5.90 that the ions add to the mean permittivity, 0.94 comes from the vibration at 254 cm⁻¹ (kinetic energy 56% O and 37% Ca), 0.64 from that at 413 cm⁻¹ (79% O and 17% Ca) and 0.62 from that at 358 cm⁻¹ (68% O and 27% W). The lowest vibration that adds 0.1 or more is at 158 cm⁻¹ (52% Ca, 32% O and 16% W), and adds 0.20. The polar vibrations' mean frequency, weighted by what each adds and taken over inverse squares, is 295 cm⁻¹.", "The lowest optical vibration's kinetic energy is 52% Ca, 32% O and 16% W, and the highest one's 100% O.", "The remaining notes are on the crystal's structure and ground state.", "Another structure of this formula, one from the Materials Project in space group P2_1/c, lies 29 meV per atom below the crystal."]}, "run_times": {"this_property": ["r²SCAN DFPT Γ-point phonons, permittivity and Born charges with their ground state (8 atoms, 72 k-points, 96-point k-mesh for the field's response in a reduced basis): 3.4 min on 16 vCPUs (AMD EPYC)."]}}